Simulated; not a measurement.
{"formula": "GdCuO2", "space_group": "P6_3/mmc", "property": "shifts of the vibrations at Γ with pressure", "method": {"name": "harmonic modes at Γ, from force constants by displacements in r²SCAN, in cells with 2% less and more volume, with the shape and atoms relaxed, in the same magnetic order", "program": "The DFT code, with our own scripts for the modes and their slopes", "known_error": "We haven't tested a magnet's slopes against measurement, but in 14 insulators without moments, half of 62 measured slopes, all under 10 cm⁻¹ per GPa, were met within 0.4."}, "notes": ["A Grüneisen parameter is −d ln ν/d ln V, and a slope is that times the frequency over the bulk modulus, both at zero pressure and 0 K.", "Under 50 cm⁻¹ neither a Grüneisen parameter nor a slope counts as a value, since a small error in the forces can change them much.", "In our tests, two codes' Grüneisen parameters differed by up to 0.15 for lines above 170 cm⁻¹, and mostly by up to 0.4 for those from 90 to 150, and none under 90 was compared. For a line near 90 cm⁻¹ that pressure softens fast, they were −5.9 and −4.4.", "Polar modes are taken at their transverse frequencies.", "The magnetic order lowers the symmetry, and so splits some lines. Their means are given.", "The remaining notes are on the crystal's structure and ground state.", "r²SCAN binds monovalent Cu in oxides too weakly against divalent Cu and the metal, by about 0.1 eV for each Cu atom in our test against measurement. So it makes Cu₂O unstable against CuO and Cu, though the real one is stable.", "The gap in r²SCAN is typically 20 to 30% too narrow, by our tests.", "r²SCAN can choose the wrong magnetic order, or give one to a crystal that really has none."], "values": {"highest_mode_slope_cm-1_per_GPa": 6.9, "highest_mode_gruneisen_parameter": 1.14, "least_gruneisen_parameter_of_modes_from_50_cm-1": -0.5, "modes": [{"frequency_cm-1": 29, "symmetry": "E2u", "allowed_in": "neither Raman nor infrared", "gruneisen_parameter": null, "slope_cm-1_per_GPa": null, "kinetic_energy_and_motion": "Gd 84%, O 16%"}, {"frequency_cm-1": 109, "symmetry": "E2g", "allowed_in": "Raman", "gruneisen_parameter": -0.5, "slope_cm-1_per_GPa": -0.4, "kinetic_energy_and_motion": "Cu 99%; shifts CuO₂ groups"}, {"frequency_cm-1": 114, "symmetry": "E1u", "allowed_in": "infrared", "gruneisen_parameter": 0.3, "slope_cm-1_per_GPa": 0.3, "kinetic_energy_and_motion": "Cu 71%, Gd 29%"}, {"frequency_cm-1": 142, "symmetry": "B2u", "allowed_in": "neither Raman nor infrared", "gruneisen_parameter": 1.1, "slope_cm-1_per_GPa": 1.2, "kinetic_energy_and_motion": "Gd 98%"}, {"frequency_cm-1": 210, "symmetry": "B1g", "allowed_in": "neither Raman nor infrared", "gruneisen_parameter": 1.1, "slope_cm-1_per_GPa": 1.9, "kinetic_energy_and_motion": "Cu 82%, O 18%; shifts CuO₂ groups"}, {"frequency_cm-1": 210, "symmetry": "A2u", "allowed_in": "infrared", "gruneisen_parameter": 1.05, "slope_cm-1_per_GPa": 1.8, "kinetic_energy_and_motion": "Cu 47%, Gd 38%, O 15%; shifts CuO₂ groups"}, {"frequency_cm-1": 263, "symmetry": "E2u", "allowed_in": "neither Raman nor infrared", "gruneisen_parameter": 2.52, "slope_cm-1_per_GPa": 5.5, "kinetic_energy_and_motion": "O 84%, Gd 16%; turns CuO₂ groups"}, {"frequency_cm-1": 301, "symmetry": "E1u", "allowed_in": "infrared", "gruneisen_parameter": 1.74, "slope_cm-1_per_GPa": 4.4, "kinetic_energy_and_motion": "O 87%; bends CuO₂ groups"}, {"frequency_cm-1": 358, "symmetry": "E1g", "allowed_in": "Raman", "gruneisen_parameter": 1.49, "slope_cm-1_per_GPa": 4.4, "kinetic_energy_and_motion": "O 100%; turns CuO₂ groups"}, {"frequency_cm-1": 381, "symmetry": "E2g", "allowed_in": "Raman", "gruneisen_parameter": 1.28, "slope_cm-1_per_GPa": 4.1, "kinetic_energy_and_motion": "O 99%; bends CuO₂ groups"}, {"frequency_cm-1": 620, "symmetry": "A2u", "allowed_in": "infrared", "gruneisen_parameter": 1.39, "slope_cm-1_per_GPa": 7.2, "kinetic_energy_and_motion": "O 72%, Cu 28%; stretches Cu–O antisymmetrically"}, {"frequency_cm-1": 656, "symmetry": "B2u", "allowed_in": "neither Raman nor infrared", "gruneisen_parameter": 1.11, "slope_cm-1_per_GPa": 6.1, "kinetic_energy_and_motion": "O 98%; stretches Cu–O symmetrically"}, {"frequency_cm-1": 672, "symmetry": "A1g", "allowed_in": "Raman", "gruneisen_parameter": 1.13, "slope_cm-1_per_GPa": 6.3, "kinetic_energy_and_motion": "O 100%; stretches Cu–O symmetrically"}, {"frequency_cm-1": 726, "symmetry": "B1g", "allowed_in": "neither Raman nor infrared", "gruneisen_parameter": 1.14, "slope_cm-1_per_GPa": 6.9, "kinetic_energy_and_motion": "O 82%, Cu 18%; stretches Cu–O antisymmetrically"}], "bulk_modulus_GPa": 120, "percent_change_of_axes_for_1_percent_of_volume": {"a": 0.42, "c": 0.16}}, "structure": {"cell": {"a": 3.612, "c": 11.329}, "sites": [["Gd", "2a", 0, 0, 0], ["Cu", "2c", "1/3", "2/3", 0.25], ["O", "4f", "1/3", "2/3", 0.0908]], "relaxed_in": "r²SCAN", "starting_structure": "a calculated one from the Open Quantum Materials Database"}, "ground_state": {"method": "r²SCAN", "program": "dft", "energy_above_hull_meV_per_atom": 21, "magnetic_order": "antiferromagnetic"}, "notes_on_the_results": {"notes": ["A separate calculation of its harmonic spectrum, by frozen waves, found no imaginary mode at its own wavevectors."]}, "run_times": {"this_property": ["r²SCAN relaxation in a fixed cell, 6 runs (32 atoms, 90 k-points, spin-polarised): from 55 s (2 steps) to 2.4 min (3 steps) on 16 vCPUs, summing to 9.9 min.", "r²SCAN finite-difference Γ-point phonons with their ground state, 3 runs (32 atoms, 36 k-points, spin-polarised): 16 to 18 min each on 16 vCPUs (AMD EPYC), summing to 51 min.", "Together these used 16 vCPU-hours."]}}